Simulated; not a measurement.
{"property": "capture of carriers at a defect's level", "host": "monoclinic HfO₂", "formula": "HfO2", "space_group": "P2_1/c", "defect": "Ca on a site of Hf next to Si on a site of Hf", "symbol": "Ca_Hf–Si_Hf", "level": "(-1/-2)", "method": "Every value is calculated by DFT, and not measured, in our plane-wave PAW DFT code. Each is under its method's name: the screened hybrid HSE06; DD-r²SCAN, which is r²SCAN with a share of 1/ε∞ = 0.22 of unscreened exact exchange; the middle-range hybrid HISS; or plain r²SCAN, whose gap is too narrow. The cell has 144 sites, on r²SCAN's lattice, with one mean-value k-point and smooth cutoffs centred on 510 eV (HSE06 and HISS) and 540 eV (DD-r²SCAN and r²SCAN). Each charge's start came from a search of many sites, shapes and spins in r²SCAN and HSE06, on an earlier build. HSE06 relaxed those starts. To find two states that a downhill path joins, one charge's structure is then given the other charge and relaxed. Each method relaxed both states at those spins, and followed each along the line through the minima, with closed shells kept unpolarised. Lower electronic states were searched for at both minima's structures, and not at the other points. The points take a looser SCF tolerance than the default, which moved a test's energy by under 0.2 meV. Where the carrier leaves its orbital on the defect, the difference of the two curves is extended as a straight line. Levels have Kumagai and Oba's correction (Phys. Rev. B 89, 195205), and count from that method's own band edges. The ions beyond the cell are added, as a second vibration that a point charge displaces, to the relaxation energies, Huang–Rhys factors, light, barriers and cross-sections. Cross-sections follow Alkauskas, Yan and Van de Walle (Phys. Rev. B 90, 075202), on each method's anharmonic curves. All take HSE06's electron–phonon coupling with the bands within 26 meV of the edge, uncorrected for the cell's charge, and a point charge's Sommerfeld factor at HSE06's harmonic mean mass. That analysis is by our own code. There is no spin–orbit coupling, dispersion term, vibrational entropy or narrowing of the gap by vibrations.", "lab_check": {"result": "This kind missed most of the marks that were set before it was compared with measurements. Only its levels passed. The figures are HSE06's, mostly for Si, Ge and GaN, and no gate oxide or silicon nitride was checked.", "levels": "Passed in HSE06 and DD-r²SCAN, and missed in the other two. 55 of 57 were found, and missed by 0.13 eV on average (10% of the gap), and by up to 0.67. DD-r²SCAN's missed by 0.13, HISS's by 0.18 and r²SCAN's by 0.28. Differences within a host missed by 0.14 eV, which is 90% of their mean size, though those over 0.2 eV had the right sign in 93% of pairs. The only three in oxides (Ga₂O₃ and ZnO) were all about 0.4 eV too shallow (34 to 71% of their depth). HSE06's gaps of GaN and AlN are 8% too narrow, and the other hybrids' 5 to 16% too wide. Oxides' gaps may be further off.", "relaxation_energies": "Missed. 20 were too large by 0.17 eV on average (53% of the measured mean), as an offset and not a factor, and the other hybrids' were larger still. In GaN about 0.07 eV of that comes from how the measured ones are defined. Changes within a host were good to 28%, and those over 0.1 eV had the right sign in 96% of pairs. Ten phonon energies were 37% too low, largely as they leave out the ions beyond the cell.", "light": "Missed. All 16 energies were too low, by 0.45 eV on average (17%; DD-r²SCAN's missed by 12% and HISS's by 11%) and by up to 1.3 in ZnO, though changes over 0.2 eV within a host all had the right sign. Ten widths in GaN were within 11% on average, but their order was unreliable.", "cross_sections": "Missed badly. 30 of 44 got a value. The 16 that release under three times their relaxation energy were off by a median factor of 10, and by up to 10⁵. The other 14 were off by a median factor of about 6,000, and by up to 10¹⁰ or more, nearly all too low, as were all 7 at attractive centres.", "barriers": "Missed. The cross-sections' own had a value for only 11, which missed by 0.02 eV on average, or as much as their size. Of the 16 classical barriers on the curves, 8 were under 0.1 eV, and the rest were 0.12 to 2.3 eV. So a high barrier or a small cross-section here doesn't show that the real capture is slow."}, "known_error": "A random sample, of 69 levels of 25 defects, was repeated in HSE06 in a cell about twice as large, at one k-point. In gaps over 2 eV the levels moved by 0.3% of the gap on average, the relaxation energies by 1.5% of their mean and the barriers by 5% of theirs. In narrower gaps those were 1.3%, 7% and 27%, the last mostly in a few cases. Cross-sections typically moved under twofold, but at worst by over 10⁵ (in Ge). By the later, fuller set of those repeats, about one in nine distances between the minima, and one in seven Huang–Rhys factors, moved by 10% or more. Searching 26 crossings in all coordinates changed their barriers by about 20% of their mean, and lowered 5 by over 0.1 eV. In a small cell, VASP's HSE06 repeated 172 sums of the two relaxation energies to 0.3% of their mean in the wider gaps, and to 0.5% in the narrower. In one more it ended in another electronic state, and was 55% higher. A barrier that rests on an extended curve is rough. Searching 61 defects again, with three times the random moves, found a lower state at 7 of their 183 stable charges (4%).", "definitions": "Q is the mass-weighted distance along the straight line from the higher charge's minimum (x = 0) to the lower's (x = 1). A charge's relaxation energy is its energy at the other's structure above its own minimum. Its phonon energy is from the cell's curvature along Q about that minimum, and its Huang–Rhys factor counts the phonons in its relaxation. A barrier on the curves is the least classical energy at which the two states meet, with the carrier at its band's edge. Tunnelling or a crossing off the line can make a real activation energy far lower, and a repulsive centre's field adds to it. Marcus's is (released − λ)²/4λ, for the mean relaxation energy λ, where the two are within twofold. A capture is inverted if it releases more than the final charge's relaxation energy. Light's energies are vertical ones, between the level and that band's edge. They're given where they lie in the gap and both charges keep the carrier on the defect, and don't show that it glows. A width is at half height, for a Gaussian. It takes one vibration along the line for all those in the cell, and so is narrower than they would give wherever soft and stiff ones both take part. A cross-section is for direct capture by many phonons alone, into one final structure, and is the coefficient over √(3kT/m), with the density-of-states mass. It leaves out capture through excited or hydrogen-like states, other vibrations, Auger capture and light, so a real one can be far larger. The carrier is taken to be in its band, though many oxides trap holes by themselves. A host's atom between the sites, with an empty site beside it, has sometimes just swung aside by about 1 Å, with its bonds whole. A small v is a vacancy.", "notes_with_values_in_HSE06_unless_they_name_another_method": ["In this host HSE06 traps a hole with no defect, about 0.11 eV from its band's edge. So a defect binds one only by as much as its level is deeper than that.", "Some of these results are doubtful; see the notes after them."], "band_gap_eV": {"HSE06": 5.72, "DD-r²SCAN": 6.58, "HISS": 6.58, "r²SCAN": 4.59}, "level_above_valence_band_eV": {"HSE06": 1.52, "DD-r²SCAN": 1.97, "HISS": 1.97, "r²SCAN": 0.85}, "distance_between_the_minima_u½Å": {"HSE06": 3.3, "DD-r²SCAN": 3.32, "HISS": 3.35, "r²SCAN": 3.12}, "longest_move_of_an_atom_Å": {"HSE06": 0.29, "DD-r²SCAN": 0.3, "HISS": 0.3, "r²SCAN": 0.28}, "part_of_each_relaxation_energy_from_ions_beyond_the_cell_eV": 0.28, "states": [{"charge": -1, "net_spin_μB": 1, "structure_in_HSE06": "One Ca lies on a 7-fold site of Hf, with 7 O at 2.18 to 2.78 Å. One Si lies 0.46 Å from a 7-fold site of Hf, with 5 O at 1.66 to 1.84 Å. Those two atoms are 3.96 Å apart.", "relaxation_is_a_rough_one_from_an_extended_curve_in": "HSE06, DD-r²SCAN and r²SCAN", "relaxation_energy_eV": {"HSE06": 1.38, "DD-r²SCAN": 1.45, "HISS": 1.51, "r²SCAN": 1.2}, "phonon_energy_meV": {"HSE06": 32, "DD-r²SCAN": 33, "HISS": 34, "r²SCAN": 29}, "Huang_Rhys_factor": {"HSE06": 38.0, "DD-r²SCAN": 39.0, "HISS": 39.0, "r²SCAN": 35.0}}, {"charge": -2, "net_spin_μB": 0, "structure_in_HSE06": "One Ca lies on a 7-fold site of Hf, with 7 O at 2.20 to 2.49 Å. One Si lies 0.41 Å from a 7-fold site of Hf, with 5 O at 1.67 to 1.91 Å. Those two atoms are 3.73 Å apart.", "relaxation_energy_eV": {"HSE06": 1.77, "DD-r²SCAN": 1.83, "HISS": 1.96, "r²SCAN": 1.53}, "phonon_energy_meV": {"HSE06": 33, "DD-r²SCAN": 33, "HISS": 34, "r²SCAN": 32}, "Huang_Rhys_factor": {"HSE06": 49.0, "DD-r²SCAN": 50.0, "HISS": 53.0, "r²SCAN": 42.0}}], "electron_capture": {"reaction": "Ca_Hf–Si_Hf(-1) + e⁻ → Ca_Hf–Si_Hf(-2)", "centre": "repulsive", "energy_released_eV": {"HSE06": 4.2, "DD-r²SCAN": 4.61, "HISS": 4.6, "r²SCAN": 3.73}, "Marcus's_barrier_eV": {"HSE06": 1.09, "DD-r²SCAN": 1.34, "HISS": 1.19, "r²SCAN": 1.02}, "emitted_light_eV": {"HSE06": 2.42, "DD-r²SCAN": 2.78, "HISS": 2.65, "r²SCAN": 2.2}, "its_width_at_0_K_eV": {"HSE06": 0.67, "DD-r²SCAN": 0.69, "HISS": 0.71, "r²SCAN": 0.63}, "absorbed_light_that_frees_the_carrier_eV": {"HISS": 6.11}, "direct_multiphonon_cross_section_at_300_K_cm²": {"HSE06": "under 1e-24", "DD-r²SCAN": "under 1e-24", "HISS": "under 1e-24", "r²SCAN": 2e-24}, "in_HSE06": {"coupling_eV_per_u½Å": 0.026, "coupling_taken_at": "Ca_Hf–Si_Hf(-1)", "Sommerfeld_factor_at_300_K": 0.009}}, "hole_capture": {"reaction": "Ca_Hf–Si_Hf(-2) + h⁺ → Ca_Hf–Si_Hf(-1)", "centre": "attractive", "energy_released_eV": {"HSE06": 1.52, "DD-r²SCAN": 1.97, "HISS": 1.97, "r²SCAN": 0.85}, "barrier_rests_on_an_extended_curve_in": "HSE06, DD-r²SCAN, HISS and r²SCAN", "barrier_on_the_curves_eV": {"HSE06": 0.0, "DD-r²SCAN": 0.05, "HISS": 0.06, "r²SCAN": 0.03}, "Marcus's_barrier_eV": {"HSE06": 0.0, "DD-r²SCAN": 0.02, "HISS": 0.01, "r²SCAN": 0.05}, "emitted_light_eV": {"HISS": 0.46}, "absorbed_light_that_frees_the_carrier_eV": {"HSE06": 3.3, "DD-r²SCAN": 3.8, "HISS": 3.93, "r²SCAN": 2.39}, "doubts_on_the_cross_section": "The coupling along the line is very weak, as it is where symmetry forbids it, so other vibrations, or a band just past the edge, may carry the capture. An attractive centre often captures much faster through its hydrogen-like states.", "direct_multiphonon_cross_section_at_300_K_cm²": {"HSE06": 1.6e-15, "DD-r²SCAN": 4.3e-16, "HISS": 4.7e-16, "r²SCAN": 5.6e-16}, "its_range_among_the_hybrids_in_decades": 0.6, "in_HSE06": {"coupling_eV_per_u½Å": 0.0012, "coupling_taken_at": "Ca_Hf–Si_Hf(-1)", "Sommerfeld_factor_at_300_K": 30.0, "coefficient_at_300_K_cm³_per_s": 1e-08, "cross_section_cm²": {"150 K": 3.3e-15, "450 K": 9.5e-16}, "its_activation_energy_near_300_K_eV": -0.03}}, "agreement_between_methods": {"the_level_lies": {"in the gap's lower half": "HSE06, DD-r²SCAN, HISS and r²SCAN"}, "the_lower_barrier_on_the_curves_is": {"the hole's": "HSE06, DD-r²SCAN, HISS and r²SCAN"}, "the_electron's_capture_is": {"inverted": "HSE06, DD-r²SCAN, HISS and r²SCAN"}, "the_hole's_capture_is": {"inverted": "HSE06, DD-r²SCAN and HISS", "not inverted": "r²SCAN"}, "range_of_λ_among_the_hybrids_as_percent_of_its_mean": 10}, "atoms_in_HSE06": {"orbital_that_takes_the_carrier": "By Löwdin's projections at x = 0.5 and one k-point, which can make like atoms differ, it has 43% on O13 (mostly p) and 39% on O2 (mostly p), and 6% on the half of the atoms that is furthest from the defect.", "bonds_and_near_distances_that_change_most_Å_from_-1_to_-2": ["O2–O13 2.10 → 2.51", "O2–Ca1 2.777 → 2.439", "O3–Si1 1.778 → 1.911", "Hf1–O2 2.244 → 2.131", "Hf1–O14 2.101 → 2.213", "Hf2–O13 2.100 → 2.012", "O13–Hf3 2.151 → 2.073"], "columns": "atom | place at x = 0, in Å from the defect's middle | move to x = 1, in Å | moments at x = 0 and 1, in μB | Bader charges likewise", "nearest_atoms": ["Ca1 | -1.33 1.44 0.30 | 0.07 -0.06 -0.01 | 0.01 0.00 | 1.60 1.60", "Si1 | 1.33 -1.44 -0.30 | -0.09 0.10 0.05 | 0.01 0.00 | 3.28 3.26", "O1 | -0.16 -2.18 -0.37 | -0.01 -0.04 -0.04 | 0.01 0.00 | -1.53 -1.52", "O2 | 1.03 0.00 0.62 | -0.29 0.02 0.00 | 0.47 0.00 | -1.21 -1.55", "O3 | 2.41 -2.47 -1.25 | -0.01 0.00 0.00 | 0.00 0.00 | -1.53 -1.49", "O4 | 0.83 -0.51 -1.79 | -0.01 0.00 -0.03 | 0.02 0.00 | -1.48 -1.48", "O5 | 2.09 -2.31 1.12 | -0.02 0.07 0.00 | 0.00 0.00 | -1.51 -1.52", "O6 | -0.19 3.15 -0.44 | -0.01 0.02 0.00 | 0.00 0.00 | -1.35 -1.35", "O7 | -2.11 -0.05 -1.18 | -0.02 -0.01 -0.01 | 0.00 0.00 | -1.41 -1.41", "O8 | -0.56 2.18 2.28 | 0.02 0.00 -0.01 | 0.00 0.00 | -1.36 -1.36", "O9 | -2.57 -0.11 1.56 | -0.01 -0.01 0.00 | 0.00 0.00 | -1.40 -1.40", "O10 | -3.04 2.69 1.38 | 0.00 -0.01 -0.01 | 0.00 0.00 | -1.41 -1.41", "O11 | -2.60 2.63 -1.38 | 0.00 0.00 -0.01 | 0.00 0.00 | -1.40 -1.40", "O12 | 3.22 0.14 -1.18 | -0.05 -0.02 0.04 | 0.00 0.00 | -1.38 -1.39", "O13 | 2.82 0.17 1.70 | 0.12 0.06 0.09 | 0.44 0.00 | -1.08 -1.35", "Hf1 | 1.10 1.11 2.56 | 0.02 -0.09 -0.10 | 0.00 0.00 | 2.76 2.76", "Hf2 | 3.27 -1.46 2.93 | 0.02 0.07 -0.01 | 0.01 0.00 | 2.76 2.75", "Hf3 | 3.69 1.53 0.28 | 0.00 -0.04 0.05 | 0.00 0.00 | 2.77 2.77", "O14 | 1.75 2.57 3.93 | 0.01 -0.01 -0.02 | 0.00 0.00 | -1.41 -1.41", "O15 | 4.50 2.25 2.19 | 0.07 0.07 -0.01 | 0.01 0.00 | -1.36 -1.36"]}, "curves_in_HSE06": {"columns": "x | Q in u½Å | the cell's energy in eV above its own minimum, of Ca_Hf–Si_Hf(-1) | of Ca_Hf–Si_Hf(-2). Brackets mark a point that the curve leaves out, as one charge's electrons are changing their state there or before it, and a dash one that wasn't obtained.", "points": ["-1.22 | -4.02 | 2.629 | (7.813)", "-0.93 | -3.07 | 1.430 | 6.084", "-0.64 | -2.11 | 0.627 | 4.281", "-0.34 | -1.12 | 0.164 | 2.762", "0.00 | 0.00 | 0.000 | 1.490", "0.25 | 0.83 | 0.078 | 0.820", "0.50 | 1.65 | 0.297 | 0.358", "0.75 | 2.48 | 0.627 | 0.088", "1.00 | 3.30 | (1.027) | 0.000", "1.31 | 4.34 | (1.297) | 0.137", "1.66 | 5.47 | – | 0.601", "2.00 | 6.61 | – | 1.408", "2.35 | 7.77 | – | 2.618"]}, "host_crystal": {"primitive_cell_Å": ["5.1136 0.0000 -0.0068", "0.0000 5.1816 0.0000", "-0.8647 0.0000 5.2237"], "supercell_matrix": [[-1, 2, -1], [1, 2, 1], [2, -1, -1]], "nearest_image_Å": 12.4, "means_over_directions_in_r²SCAN": {"optical_permittivity": 4.55, "static_permittivity": 17.6, "mean_longitudinal_optical_phonon_meV": 83}, "masses_of_one_band_and_valley_in_HSE06": {"electron": {"density_of_states": 1.6, "harmonic_mean": 1.3}, "hole": {"density_of_states": 3.1, "harmonic_mean": 2.7}}}, "notes_on_the_results": {"notes_with_values_in_HSE06_unless_they_name_another_method": ["Ca_Hf–Si_Hf(-1) is never the lowest charge (a negative U), by at least 0.22 eV: 0 and -2 are equal at 1.58 eV from the valence band's edge.", "This Ca_Hf–Si_Hf(-2) lies 0.16 eV above the lowest that was found at that charge, and so is metastable. The level between the two charges' lowest states is at 1.37 eV from the valence band's edge."]}, "run_times": ["HSE06 relaxation and search for lower electronic states in our DFT code, 4 runs (144 atoms): 30 to 49 s each on one H100.", "HSE06 in our DFT code: both charges' relaxations, the points of both curves, and the searches for lower electronic states (144 atoms): 217 s on one H100.", "HSE06 relaxation of the perfect supercell, and band edges in the primitive cell, in our DFT code (144 atoms): 19 s on one H200.", "HSE06 electron–phonon couplings with the band edges in our DFT code (144 atoms): 158 s on one H100.", "DD-r²SCAN in our DFT code: both charges' relaxations, the points of both curves, and the searches for lower electronic states (144 atoms): 274 s on one H100.", "DD-r²SCAN relaxation of the perfect supercell, and band edges in the primitive cell, in our DFT code (144 atoms): 17 s on one H200.", "HISS in our DFT code: both charges' relaxations, the points of both curves, and the searches for lower electronic states (144 atoms): 280 s on one H100.", "HISS relaxation of the perfect supercell, and band edges in the primitive cell, in our DFT code (144 atoms): 49 s on one H200.", "r²SCAN in our DFT code: both charges' relaxations, the points of both curves, and the searches for lower electronic states (144 atoms): 1,079 s on 32 vCPUs (Intel Xeon 6975P-C).", "r²SCAN relaxation of the perfect supercell, and band edges in the primitive cell, in our DFT code (144 atoms): 20 s on 32 vCPUs (AMD EPYC)."]}